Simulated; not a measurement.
{"series": "The Ru–Al system", "what_changes": "the share of Al, and with it the structure", "about": "These values are gathered from the members' own records, and the series may have further members that aren't given here. A pair of members is compared in the methods that have both. The methods disagree on it if two put it in opposite orders, each by more than any stated margin, and it's otherwise too close to tell if one is within that margin. Signs are counted likewise. A percentage is null where the mean size is within the margin. Agreement between methods doesn't show that they're right.", "quantities": [{"quantity": "the mean ρλ at 295 K, in 1e-16 Ω m²", "methods_and_checks": ["Plane-wave PAW DFT in our DFT code, on perfect crystals, each at its functional's own 0 K lattice."], "members": [{"member": "Cu (fcc), as the reference", "r²SCAN": 6.57, "PBEsol": 6.52, "RPBE": 6.92, "r²SCAN with spin–orbit coupling": 6.58, "LAK": 6.59, "TASK": 6.57, "HSE06": 6.58, "r²SCAN in VASP": 6.57}, {"member": "Ru (hcp)", "note": "In HSE06 the program warned of a possible lower state, with a gap or unpaired spins, though true metals can get that warning too. A search of the primitive cell found none.", "r²SCAN": 4.61, "PBEsol": 4.58, "RPBE": 4.7, "r²SCAN with spin–orbit coupling": 4.64, "LAK": 4.59, "TASK": 4.5, "HSE06": 4.65, "r²SCAN in VASP": 4.63}, {"member": "RuAl (CsCl type)", "note": "In HSE06 the program warned of a possible lower state, with a gap or unpaired spins, though true metals can get that warning too. A search of the primitive cell found one 0.98 meV an atom lower, with moments of up to 0.17 µB. All other HSE06 values here are of the higher state. In HSE06 the lower one's mean ρλ is 6.1e-16 Ω m², or 1.05 times the higher one's. Hybrids tend to overstate metals' magnetism, and no finer mesh was tried, so the real crystal may have no such state.", "r²SCAN": 5.57, "PBEsol": 5.53, "RPBE": 5.72, "r²SCAN with spin–orbit coupling": 5.71, "LAK": 5.58, "TASK": 5.55, "HSE06": 5.8, "r²SCAN in VASP": 5.58}, {"member": "Ru2Al3 (Os2Al3 type)", "note": "In HSE06 the program warned of a possible lower state, with a gap or unpaired spins, though true metals can get that warning too. A search of the primitive cell found none.", "r²SCAN": 17.0, "PBEsol": 16.7, "RPBE": 17.3, "r²SCAN with spin–orbit coupling": 17.2, "LAK": 17.1, "TASK": 17.1, "HSE06": 17.2}], "agreement": {"margin": 0.05, "PBEsol against r²SCAN": {"on_each_member's_sign": {"agree": 4, "disagree": 0}, "on_each_pair's_order": {"agree": 6, "disagree": 0}, "mean_difference": -0.105, "mean_absolute_difference_as_percent_of_the_mean_size": 1.2, "mean_absolute_difference_in_changes_between_members_as_percent_of_their_mean_size": 2.1}, "RPBE against r²SCAN": {"on_each_member's_sign": {"agree": 4, "disagree": 0}, "on_each_pair's_order": {"agree": 6, "disagree": 0}, "mean_difference": 0.222, "mean_absolute_difference_as_percent_of_the_mean_size": 2.6, "mean_absolute_difference_in_changes_between_members_as_percent_of_their_mean_size": 2.4}, "r²SCAN with spin–orbit coupling against r²SCAN": {"on_each_member's_sign": {"agree": 4, "disagree": 0}, "on_each_pair's_order": {"agree": 6, "disagree": 0}, "mean_difference": 0.095, "mean_absolute_difference_as_percent_of_the_mean_size": 1.1, "mean_absolute_difference_in_changes_between_members_as_percent_of_their_mean_size": 1.8}, "LAK against r²SCAN": {"on_each_member's_sign": {"agree": 4, "disagree": 0}, "on_each_pair's_order": {"agree": 6, "disagree": 0}, "mean_difference": 0.0275, "mean_absolute_difference_as_percent_of_the_mean_size": 0.4, "mean_absolute_difference_in_changes_between_members_as_percent_of_their_mean_size": 1.0}, "TASK against r²SCAN": {"on_each_member's_sign": {"agree": 4, "disagree": 0}, "on_each_pair's_order": {"agree": 6, "disagree": 0}, "mean_difference": -0.0075, "mean_absolute_difference_as_percent_of_the_mean_size": 0.7, "mean_absolute_difference_in_changes_between_members_as_percent_of_their_mean_size": 1.7}, "HSE06 against r²SCAN": {"on_each_member's_sign": {"agree": 4, "disagree": 0}, "on_each_pair's_order": {"agree": 6, "disagree": 0}, "mean_difference": 0.12, "mean_absolute_difference_as_percent_of_the_mean_size": 1.4, "mean_absolute_difference_in_changes_between_members_as_percent_of_their_mean_size": 2.1}, "r²SCAN in VASP against r²SCAN": {"on_each_member's_sign": {"agree": 3, "disagree": 0}, "on_each_pair's_order": {"agree": 3, "disagree": 0}, "mean_difference": 0.01, "mean_absolute_difference_as_percent_of_the_mean_size": 0.2, "mean_absolute_difference_in_changes_between_members_as_percent_of_their_mean_size": 1.0}}}, {"quantity": "the bulk's mean phonon-limited resistivity at 295 K, in µΩ cm", "methods_and_checks": [{"for": ["Cu (fcc), as the reference", "Ru (hcp)"], "about": "Plane-wave PAW DFT in our DFT code, on perfect crystals, each at its functional's own 0 K lattice. The linearised Boltzmann equation was solved with harmonic phonons and their couplings from density-functional perturbation theory. It leaves out thermal expansion, anharmonicity, defects, and scattering by other electrons or by spins. A mean resistivity is that of the mean conductivity. A mean free path is the Fermi surface's ρλ over the resistivity, unless it's weighted by the current. This method passed its lab check on elemental metals. At room temperature the main method differed from the measured phonon-limited resistivities of 7 nonmagnetic cubic metals by 8% on average (6 too low), and gave no value for one hexagonal one. In the one magnet, whose scattering by spins it leaves out, it was 55% too low. It differed from less certain values for Ru by 13% on average (all too low)."}, {"for": ["RuAl (CsCl type)", "Ru2Al3 (Os2Al3 type)"], "about": "Plane-wave PAW DFT in our DFT code, on perfect crystals, each at its functional's own 0 K lattice. The linearised Boltzmann equation was solved with harmonic phonons and their couplings from density-functional perturbation theory. It leaves out thermal expansion, anharmonicity, defects, and scattering by other electrons or by spins. A mean resistivity is that of the mean conductivity. A mean free path is the Fermi surface's ρλ over the resistivity, unless it's weighted by the current. This method missed its lab check. At room temperature the main method differed from the measured phonon-limited resistivities of 10 compounds by a factor of 1.6 on average (7 too low). Studies of one compound can differ by 70%. It differed from 16 less certain values, most of which include defects' resistance, by a factor of 1.9 on average (15 too low)."}], "members": [{"member": "Cu (fcc), as the reference", "r²SCAN": 1.66, "PBEsol": 1.62, "RPBE": 1.87}, {"member": "Ru (hcp)", "r²SCAN": 6.37, "PBEsol": 5.92, "RPBE": 6.96, "r²SCAN with spin–orbit coupling": 6.53}, {"member": "RuAl (CsCl type)", "r²SCAN": 6.68, "PBEsol": 6.45, "RPBE": 7.25, "r²SCAN with spin–orbit coupling": 6.94}, {"member": "Ru2Al3 (Os2Al3 type)", "r²SCAN": 8.17, "PBEsol": 8.53, "RPBE": 9.42, "r²SCAN with spin–orbit coupling": 8.67}], "agreement": {"margin": 0.05, "PBEsol against r²SCAN": {"on_each_member's_sign": {"agree": 4, "disagree": 0}, "on_each_pair's_order": {"agree": 6, "disagree": 0}, "mean_difference": -0.09, "mean_absolute_difference_as_percent_of_the_mean_size": 4.7, "mean_absolute_difference_in_changes_between_members_as_percent_of_their_mean_size": 13.2}, "RPBE against r²SCAN": {"on_each_member's_sign": {"agree": 4, "disagree": 0}, "on_each_pair's_order": {"agree": 6, "disagree": 0}, "mean_difference": 0.655, "mean_absolute_difference_as_percent_of_the_mean_size": 11.5, "mean_absolute_difference_in_changes_between_members_as_percent_of_their_mean_size": 15.8}, "r²SCAN with spin–orbit coupling against r²SCAN": {"on_each_member's_sign": {"agree": 3, "disagree": 0}, "on_each_pair's_order": {"agree": 3, "disagree": 0}, "mean_difference": 0.307, "mean_absolute_difference_as_percent_of_the_mean_size": 4.3, "mean_absolute_difference_in_changes_between_members_as_percent_of_their_mean_size": 18.9}}}, {"quantity": "the mean resistivity of a 10 nm square line with diffuse walls at 295 K, in µΩ cm", "methods_and_checks": ["Plane-wave PAW DFT in our DFT code, on perfect crystals, each at its functional's own 0 K lattice. Each film or square line is a flawless single crystal at 295 K, with the bulk's bands, and with walls that are assumed to scatter every electron diffusely. Grain boundaries, liners, surface states and confinement are left out, so the narrowest widths only show that model's limit. It's solved in the relaxation-time approximation, in which each state takes the transport time of the nearest patch of the Fermi surface in the bulk's full Boltzmann solution for scattering by phonons. A mean is over 192 evenly spread orientations, as for long grains in series. This model passed its lab check on elemental metals' films. With diffuse faces the main method differed from 16 measured rises in resistivity of thin single-crystal films, of 6 elemental metals and nearly all from one laboratory, by 39% on average (12 too low), where our limit for passing is 50%, and gave about half of the one magnet's. It differed from 12 less certain values by a factor of 1.5 on average. An earlier study of this model missed a stricter limit on more films. Lines are unchecked. No compound has a firm check."], "members": [{"member": "Cu (fcc), as the reference", "r²SCAN": 8.12, "PBEsol": 8.03, "RPBE": 8.68}, {"member": "Ru (hcp)", "r²SCAN": 11.3, "PBEsol": 10.8, "RPBE": 12.0, "r²SCAN with spin–orbit coupling": 11.5}, {"member": "RuAl (CsCl type)", "r²SCAN": 12.3, "PBEsol": 12.0, "RPBE": 12.9, "r²SCAN with spin–orbit coupling": 12.7}, {"member": "Ru2Al3 (Os2Al3 type)", "r²SCAN": 32.4, "PBEsol": 32.5, "RPBE": 35.0, "r²SCAN with spin–orbit coupling": 34.0}], "agreement": {"margin": 0.2, "PBEsol against r²SCAN": {"on_each_member's_sign": {"agree": 4, "disagree": 0}, "on_each_pair's_order": {"agree": 6, "disagree": 0}, "mean_difference": -0.197, "mean_absolute_difference_as_percent_of_the_mean_size": 1.5, "mean_absolute_difference_in_changes_between_members_as_percent_of_their_mean_size": 2.7}, "RPBE against r²SCAN": {"on_each_member's_sign": {"agree": 4, "disagree": 0}, "on_each_pair's_order": {"agree": 6, "disagree": 0}, "mean_difference": 1.12, "mean_absolute_difference_as_percent_of_the_mean_size": 7.0, "mean_absolute_difference_in_changes_between_members_as_percent_of_their_mean_size": 8.4}, "r²SCAN with spin–orbit coupling against r²SCAN": {"on_each_member's_sign": {"agree": 3, "disagree": 0}, "on_each_pair's_order": {"agree": 3, "disagree": 0}, "mean_difference": 0.733, "mean_absolute_difference_as_percent_of_the_mean_size": 3.9, "mean_absolute_difference_in_changes_between_members_as_percent_of_their_mean_size": 6.6}}}]}